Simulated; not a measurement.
{"formula": "Sc6Sn2As", "space_group": "P-62m", "property": "magnetic moments under pressure", "method": {"name": "r²SCAN, from cells of slightly less and more volume with the shape and atoms relaxed, at 0 K", "program": "dft", "known_error": "In our tests of r²SCAN on three strongly magnetic metals, the net moment's fall with pressure was within 12% of the measured one in two of them, but three times too small in YFe₂, and in 29 crystals whose d ln m/d ln V was 1 or more, another meta-GGA found no magnetic order in half, and typically differed by a factor of two in the rest."}, "notes": ["The values leave out spin–orbit coupling.", "The remaining notes are on the crystal's structure and ground state.", "r²SCAN can give a metal moments that are too large, or that the real one lacks, and can choose the wrong order."], "caution": "Some of these results are doubtful; see the notes after them.", "structure": {"cell": {"a": 7.709, "c": 3.916}, "sites": [["Sc", "3f", 0.2498, 0, 0], ["Sc", "3g", 0.6011, 0, 0.5], ["Sn", "2c", "1/3", "2/3", 0], ["As", "1b", 0, 0, 0.5]], "relaxed_in": "r²SCAN", "starting_structure": "a calculated one from the Alexandria database"}, "values": {"log_moment_slope_with_log_volume": 2.16, "hydrostatic_bulk_modulus_GPa": 76.7}, "ground_state": {"method": "r²SCAN", "program": "dft", "energy_above_hull_meV_per_atom": 29, "magnetic_order": "ferromagnetic"}, "notes_on_the_results": {"notes": ["With 2% less and more volume (steps of 0.02 in ln V), and the shape and atoms relaxed, in the same magnetic order, the pressure changes by +1.60 and −1.47 GPa, which is a bulk modulus of 76.7 GPa. Each 1% of volume changes a by 0.25% and c by 0.50%.", "The integral of the spin density's size, which is 0.53 μB per atom, changes by −4.07% when squeezed and by +4.56% when stretched, so d ln m/d ln V is 2.16. The net moment changes by −0.173 and +0.194 μB per formula unit.", "Its elastic constants didn't settle whether the structure is mechanically stable, and these results are for it with its symmetry kept."]}, "run_times": {"this_property": ["r²SCAN relaxation in a fixed cell, 5 runs (9 atoms, 637 k-points, spin-polarised): from 22 s (1 step) to 27 s (2 steps) on 16 vCPUs (AMD EPYC), summing to 2.0 min."]}}